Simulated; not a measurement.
{"subject": "a clean grain boundary", "material": "SnO2 (rutile)", "boundary": "(211) twin boundary", "method": "Plane-wave PAW DFT in our DFT code, at 0 K, without vibrations or spin–orbit coupling. The cell is a periodic bicrystal of 102 atoms, with two equivalent boundaries about 15 Å apart. r²SCAN relaxed its atoms (to 0.01 eV/Å, from a shaken start in place of the program's test for saddles) and its third vector, with the other two held at r²SCAN's bulk lattice. The boundary's energy is the bicrystal's excess over the perfect crystal, on the same k-points in the plane. The work of separation is the energy to part one boundary into two faces in the same repeat, so it has no plastic work and no larger reconstruction. The faces are as the cut leaves them, and may keep part of the boundary. r²SCAN relaxed the faces on a coarser mesh, and their energy is on the bicrystal's. The values in HSE06 and PBEsol are single points on r²SCAN's structures, scaled evenly to each method's own bulk volume. The bicrystal's mesh has 10 k-points (7 in HSE06), a Gaussian smearing of 0.01 eV is extrapolated to none, and the smooth cutoff's middle is 540 eV in r²SCAN, 510 eV in HSE06 and 510 eV in PBEsol. The search for lower electronic states was on for these energies.", "search": "Potentials only proposed the structures. 4,590 trials, many with annealing, varied the grains' slide and the boundary's number of atoms, in repeats of up to 2 coincidence cells, at the crystal's own composition. Most ran on the learned potential NEP89, and the learned potential PET-MAD ranked the best. The first two searches, which were independent, did not end on the same energy. r²SCAN relaxed 4 candidates, and this is the lowest that ended soundly, or the simplest within 0.003 J/m² plus 0.7% of it. The cut is the weakest that the potential found among 43 flat and wavy ones.", "lab_check": "Too few measurements could be compared to pass or fail our energies of oxides' boundaries. The mean error of r²SCAN was 0.83 J/m² for 2 loosely measured polycrystals, MgO and Al₂O₃ (45% of their size). Two or three ordered boundaries stood for each.", "our_tests": "These are of samples from all our crystals. Of 62 boundaries searched again, about three times as long and from other seeds, 4 fell by 3 to 5% in energy and no other by over 1%. In 30, grains 1.7 times as thick changed the energy by 1.3% on average (at most 6.5%), and the excess volume by 0.03 Å (10% of its mean). Relaxing 13 again, with no symmetry and the program's own tolerances and test for saddles, left 12 within 0.5%, while one grain of the other transformed. On six, VASP's r²SCAN was within 3% of our DFT code's in the work of separation, and in the energy within 4%, or 0.003 J/m² for a twin of 0.02.", "doubts": ["Its work of separation is an upper bound, as a larger repeat or a further search may find a weaker cut."], "geometry": {"relation": "The upper grain is the lower one turned by 180° about the boundary's normal.", "disorientation_deg": 76, "lower_grain's_directions": {"x": "[01-1]"}, "r²SCAN_lattice_constants_A": [4.76, 4.76, 3.201], "in_series": ["twins by 180° about the boundary's normal"]}, "boundary_energy_J_m2": {"r²SCAN": 0.961, "HSE06": 0.995, "PBEsol": 0.852}, "work_of_separation_J_m2": {"r²SCAN": 2.61, "HSE06": 2.31, "PBEsol": 2.34}, "agreement": "The methods agree on the sign of the boundary's energy, and span 15% of r²SCAN's value. The methods agree on the sign of the work of separation, and span 11% of r²SCAN's value.", "r²SCAN_plain_faces": {"about": "r²SCAN relaxed the perfect crystal's slab, 14 Å thick or more and in its smallest repeat, at the flat cut on this plane that the potential found weakest. Where the grains' planes differ, it's the mean of their two slabs. Those faces may be polar, and then lie far above the reconstructed ones that a real crystal would have. The work to those faces is the work of that cleaving less the boundary's energy.", "work_of_cleaving_the_perfect_crystal_J_m2": 3.56, "work_of_separation_to_those_faces_J_m2": 2.6}, "r²SCAN_form": {"about": "A bond joins unlike atoms within 2.58 Å, so any between like atoms go uncounted. An atom is disturbed if its nearest shells, of twelve or more atoms, lie, as a root mean square, over a tenth of the shortest bond from their places in either grain. A hole's radius is the distance from its middle to the nearest nucleus. Counts are for one boundary.", "excess_volume_A3_per_A2": -0.02, "repeat_in_coincidence_cells": 1, "repeat's_area_A2": 40.9, "the_boundary's_plane_is": "a mirror", "disturbed_atoms_per_nm2": 39.1, "net_bonds_missing_per_nm2": 0.0, "bonds_cut_in_separation_per_nm2": 14.7, "shortest_distances_A": {"bicrystal": {"O–O": 2.53, "O–Sn": 1.92, "Sn–Sn": 3.18}, "bulk": {"O–O": 2.61, "O–Sn": 2.06, "Sn–Sn": 3.2}}, "roomiest_hole's_radius_A": {"bicrystal": 2.08, "bulk": 1.9}}, "r²SCAN_sites": {"about": "The 12 most disturbed of the boundary's unlike sites, and then the bulk's.", "columns": ["element", "height_over_the_boundary_A", "in_each_repeat", "bonds", "shortest_bond_A", "mean_bond_A", "voronoi_volume_A3", "bader_charge_e"], "rows": [["O", 0.0, 1, 2, 1.92, 1.93, 13.3, -1.28], ["Sn", 0.0, 1, 6, 1.94, 2.08, 9.4, 2.58], ["O", 0.0, 1, 4, 2.16, 2.25, 14.2, -1.3], ["O", 0.0, 1, 3, 1.99, 2.03, 12.4, -1.31], ["O", 0.0, 1, 3, 2.08, 2.1, 14.5, -1.28], ["Sn", 0.0, 1, 6, 1.92, 2.08, 9.1, 2.59], ["O", 1.58, 2, 3, 2.06, 2.08, 13.9, -1.31], ["O", 2.02, 2, 3, 2.03, 2.08, 13.4, -1.31], ["O", 1.4, 2, 3, 2.03, 2.08, 13.4, -1.3], ["Sn", 1.85, 2, 6, 1.99, 2.07, 9.0, 2.63], ["Sn", 1.73, 2, 6, 2.03, 2.11, 9.6, 2.57], ["O", 3.34, 2, 3, 2.06, 2.07, 13.6, -1.3], ["Sn", "bulk", null, 6, 2.06, 2.06, 9.0, 2.63], ["O", "bulk", null, 3, 2.06, 2.06, 13.6, -1.31]]}, "band_edges_eV": {"about": "The bicrystal's levels are of its sampled k-points alone, which can miss their extremes by tenths of an eV, and a level within about 0.05 eV of an edge can't be told from it. The grains' edges are the perfect crystal's, aligned by the potentials at the atoms in their middles, and where the grains differ, the edge nearer to midgap is taken, and their offset alone narrows the cell's gap. A level beyond its edge, or a gap wider than the crystal's, comes from that sampling or the thin grains, and means only that no level was found in the gap there.", "r²SCAN": {"gap": 1.07, "the_perfect_crystal's_gap": 1.78, "highest_filled_level_over_the_valence_edge": 0.57, "lowest_empty_level_over_the_conduction_edge": -0.12}, "HSE06": {"gap": 2.19, "the_perfect_crystal's_gap": 2.93, "highest_filled_level_over_the_valence_edge": 0.58, "lowest_empty_level_over_the_conduction_edge": -0.13}, "PBEsol": {"gap": 0.33, "the_perfect_crystal's_gap": 0.92, "highest_filled_level_over_the_valence_edge": 0.49, "lowest_empty_level_over_the_conduction_edge": -0.08}}, "r²SCAN_other_forms": [{"repeat_in_coincidence_cells": 1, "boundary_energy_J_m2": 1.057, "excess_volume_A3_per_A2": 0.11}, {"repeat_in_coincidence_cells": 2, "boundary_energy_J_m2": 1.168, "excess_volume_A3_per_A2": 0.04}], "r²SCAN_structure": {"about": "The relaxed bicrystal, in Cartesian Å. One boundary lies at z = 15.05, and the other at about -1.", "cell": [[5.736, 0.0, 0.0], [2.164, 7.132, 0.0], [-1.786, 1.981, 30.101]], "atoms": ["O 4.02 1.76 0.51", "O 1.16 1.59 0.69", "Sn 3.73 3.74 0.84", "Sn 2.69 0.18 0.96", "O 6.36 5.87 1.13", "O 3.60 5.72 1.42", "O 2.14 3.72 2.14", "O 5.01 3.46 2.45", "Sn 0.88 2.18 2.64", "Sn 1.96 5.71 2.66", "O 2.49 0.90 2.86", "O 5.38 0.60 3.13", "O 6.08 5.73 3.95", "O 3.19 5.40 4.28", "Sn 4.83 4.16 4.41", "Sn 3.77 0.59 4.44", "O 0.74 2.91 4.57", "O 3.62 2.59 4.93", "O 2.12 0.58 5.69", "O 7.16 7.39 6.04", "Sn 1.97 2.58 6.19", "Sn 3.06 6.14 6.20", "O 4.70 4.89 6.35", "O 1.83 4.57 6.72", "O 0.33 2.56 7.44", "O 3.20 2.24 7.81", "Sn 4.84 1.00 7.96", "Sn 5.93 4.55 7.97", "O 2.90 6.87 8.12", "O 5.78 6.55 8.47", "O 4.28 4.54 9.23", "O 1.43 4.22 9.60", "Sn 4.13 6.54 9.72", "Sn 3.06 2.97 9.75", "O 4.71 1.74 9.88", "O 1.82 1.41 10.21", "O 2.52 6.54 11.03", "O 5.41 6.23 11.30", "Sn 0.21 1.42 11.50", "Sn 1.29 4.96 11.52", "O 2.89 3.67 11.71", "O 5.76 3.41 12.02", "O 4.30 1.41 12.74", "O 1.54 1.26 13.03", "Sn 5.21 6.96 13.20", "Sn 4.17 3.39 13.32", "O 1.00 5.54 13.47", "O 3.88 5.38 13.65", "O 2.64 3.37 15.05", "O 5.35 3.12 15.05", "O 5.04 7.66 15.05", "O 2.05 7.47 15.05", "Sn 1.19 1.77 15.05", "Sn 2.34 5.57 15.05", "O 3.88 5.38 16.45", "O 1.00 5.54 16.63", "Sn 4.17 3.39 16.78", "Sn 5.21 6.96 16.90", "O 1.54 1.26 17.07", "O 4.30 1.41 17.35", "O 0.02 3.41 18.08", "O 2.89 3.67 18.38", "Sn 1.29 4.96 18.58", "Sn 0.21 1.42 18.60", "O 5.41 6.23 18.79", "O 2.52 6.53 19.06", "O 1.82 1.41 19.89", "O -1.03 1.73 20.21", "Sn 3.07 2.97 20.34", "Sn 4.13 6.54 20.38", "O 1.43 4.22 20.51", "O 4.29 4.54 20.86", "O 5.77 6.55 21.63", "O 2.90 6.86 21.98", "Sn 0.19 4.56 22.13", "Sn 1.27 8.12 22.13", "O 3.22 2.25 22.28", "O 0.34 2.56 22.63", "O 1.83 4.57 23.40", "O 4.68 4.89 23.76", "Sn 1.98 2.57 23.88", "Sn 3.05 6.14 23.92", "O 1.41 7.38 24.05", "O 4.29 7.71 24.37", "O 3.59 2.58 25.20", "O 0.71 2.88 25.47", "Sn 5.90 7.69 25.66", "Sn 4.83 4.16 25.68", "O 3.23 5.44 25.88", "O 0.36 5.70 26.18", "O 1.81 7.70 26.91", "O 4.57 7.85 27.19", "Sn 0.90 2.16 27.36", "Sn 1.94 5.72 27.49", "O -0.62 3.57 27.63", "O 2.23 3.74 27.82", "Sn 3.78 3.55 29.21", "O 3.48 5.75 29.21", "O 0.76 5.99 29.21", "O 3.23 8.59 29.21", "O 0.50 8.78 29.21", "Sn 4.93 7.35 29.21"]}, "run_times": ["search for the boundary's low forms, on the learned potential NEP89 (in LAMMPS) and the learned potential PET-MAD, 4 runs: 1,097 to 1,612 s each on 16 vCPUs (AMD EPYC, Intel Xeon).", "r²SCAN relaxation of the bulk, in our DFT code (6 atoms): 7 s on 16 vCPUs (AMD EPYC).", "r²SCAN relaxation of one form of the boundary, with single points of it and of the perfect crystal, in our DFT code, 4 runs (102 to 204 atoms): 140 to 272 s each on 16 vCPUs (AMD EPYC, Intel Xeon).", "r²SCAN single points of the bicrystal and the perfect crystal, in our DFT code, 3 runs (102 to 204 atoms): 12 to 15 s each on one H100.", "search for the weakest cut, on the learned potential PET-MAD (102 atoms): 140 s on 16 vCPUs (AMD EPYC).", "r²SCAN relaxation and single point of the cleaved cell, in our DFT code, 2 runs (48 to 102 atoms): 13 to 16 s each on one H100.", "HSE06 relaxation of the bulk, in our DFT code (6 atoms): 44 s on 16 vCPUs (AMD EPYC).", "HSE06 single points of the bicrystal and the perfect crystal, in our DFT code (102 atoms): 57 s on one H100.", "HSE06 single point of the cleaved cell, in our DFT code (102 atoms): 48 s on one H100.", "PBEsol relaxation of the bulk, in our DFT code (6 atoms): 8 s on 16 vCPUs (AMD EPYC).", "PBEsol single points of the bicrystal and the perfect crystal, in our DFT code (102 atoms): 16 s on one H100.", "PBEsol single point of the cleaved cell, in our DFT code (102 atoms): 15 s on one H100.", "search for the perfect crystal's weakest flat cut, on the learned potential PET-MAD (48 atoms): 59 s on 8 vCPUs (AMD EPYC)."]}